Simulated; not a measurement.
{"formula": "Cu2Nb8O21", "space_group": "C2/m", "property": "thermal expansion", "method": {"name": "the quasi-harmonic approximation to first order (Grüneisen's relation), by finite displacements in r²SCAN", "program": "The DFT code for the forces and stresses, with our own scripts for the phonons and their sums", "known_error": "In our test of r²SCAN on 31 insulators without moments, mostly simple and all bonded in three dimensions, the mean coefficient near 300 K was typically 9% from the measured one, and nine in ten were within 20%, while the seven whose axes were compared, all uniaxial, were typically 1 × 10⁻⁶/K off along an axis and 4 at worst, which a crystal that expands more may exceed."}, "notes": ["The phonons are frozen waves at 3 special wavevectors, in supercells of up to 62 atoms, with the crystal pulled and pushed by up to 0.8%.", "The modes and the stiffness are kept as at 0 K, so above 300 K a real crystal's coefficient usually rises further than these do.", "The full quasi-harmonic approximation, which lets the crystal soften as it swells and here, as a simplification, takes each frequency as a straight line in the strain, tends to overshoot in insulators.", "The listed modes are at the volume of 0 K, and their Grüneisen parameters are for pressure from all sides. A single mode's is less sure than a group's, above all at a low frequency.", "Left out are defects, melting and other changes of phase, and any anharmonicity beyond the modes' shift with strain.", "A mean coefficient is over the directions, and at one temperature unless a range is named. The bulk moduli are Reuss's bound. Those at 0 and 300 K are the static lattice's at those temperatures' volumes, so they have only the softening that comes from swelling. The modes are grouped by frequency, and their Grüneisen parameters are weighted by heat capacity. Those, the thermal pressures and any compliances are at the volume of 0 K with zero-point motion, and the mean coefficient is the thermal pressure over three times the modulus there.", "Wavevectors q are in the reciprocal axes of the conventional cell.", "The remaining notes are on the crystal's structure and ground state.", "r²SCAN binds monovalent Cu in oxides too weakly against divalent Cu and the metal, by about 0.1 eV for each Cu atom in our test against measurement. So it makes Cu₂O unstable against CuO and Cu, though the real one is stable.", "r²SCAN puts Cu's and Ag's filled d levels too high, so such a compound's gap is typically 0.8 to 1.5 eV too narrow, and can close."], "structure": {"cell": {"a": 10.575, "b": 6.433, "c": 10.192, "beta": 100.25}, "sites": [["Cu", "4g", 0, 0.2497, 0], ["Nb", "4i", 0.0015, 0, 0.6857], ["Nb", "4i", 0.2445, 0, 0.9353], ["Nb", "4i", 0.3008, 0, 0.2725], ["Nb", "4i", 0.3797, 0, 0.666], ["O", "2c", 0, 0, 0.5], ["O", "4i", 0.0508, 0, 0.8899], ["O", "4i", 0.2028, 0, 0.7248], ["O", "4i", 0.3368, 0, 0.4898], ["O", "4i", 0.4119, 0, 0.8909], ["O", "8j", 0.046, 0.3144, 0.688], ["O", "8j", 0.1579, 0.1838, 0.3129], ["O", "8j", 0.2297, 0.3197, 0.8927]], "relaxed_in": "r²SCAN", "starting_structure": "a measured one from the Crystallography Open Database"}, "values": {"mean_linear_expansion_at_300_K_1e-6_per_K": 5.1, "expansion_by_axis_at_300_K_1e-6_per_K": {"a": 5.7, "b": 5.0, "c": 4.2}, "principal_expansions_at_300_K_1e-6_per_K": [3.9, 5.0, 6.2], "mean_linear_expansion_by_temperature_1e-6_per_K": {"100 K": 1.7, "200 K": 3.8, "300 K": 5.1, "400 K": 5.7, "500 K": 6.1, "700 K": 6.5, "1000 K": 6.7, "1300 K": 6.8}, "mean_linear_expansion_from_300_to_1000_K_1e-6_per_K": 6.3, "fully_quasi_harmonic_expansion_at_300_K_1e-6_per_K": 5.2, "mean_gruneisen_parameter_at_300_K": 1.18, "mean_frequency_by_third_of_the_modes_cm-1": {"lowest": 158, "middle": 345, "highest": 624}, "gruneisen_parameter_by_third_of_the_modes": {"lowest": 0.9, "middle": 1.4, "highest": 1.4}, "part_of_mean_expansion_by_third_of_the_modes_1e-6_per_K": {"lowest": 1.6, "middle": 2.1, "highest": 1.3}, "thermal_pressure_at_300_K_MPa_per_K": 3.3, "zero_point_swelling_percent_of_volume": 0.59, "volume_at_300_K_Å3_per_atom": 11.09, "density_at_300_K_g_per_cm3": 5.82, "static_bulk_modulus_GPa": 225, "bulk_modulus_at_0_K_GPa": 219, "bulk_modulus_at_300_K_GPa": 216, "heat_capacity_at_constant_pressure_at_300_K_J_per_K_mol_atoms": 18.8, "specific_heat_at_300_K_J_per_g_K": 0.484, "calculated_wavevectors": [{"at": "q = (0, 0, 1/2)", "percent_of_zone": 25.0, "modes_as_cm-1_and_gruneisen_parameter": [[47, -0.1], [47, 1.0], [53, 0.1], [55, -0.6], [66, 2.7], [69, 0.4], [84, 3.5], [101, 3.5], [103, 0.9], [115, -0.5], [117, 4.0], [132, -4.4], [135, 1.5], [146, -0.8], [149, 0.7], [156, -1.1], [163, 1.9], [171, -2.86], [183, -2.24], [192, 1.99], [196, -0.68], [201, -0.14], [208, 1.5], [214, 1.22], [224, 1.32], [226, 1.57], [227, -0.88], [239, 1.08], [243, 1.69], [260, 2.1], [263, 1.34], [272, 0.86], [273, 1.1], [276, 2.36], [283, 1.29], [288, 1.79], [291, 2.1], [292, 1.32], [294, 1.64], [300, 1.41], [304, 0.81], [306, 2.0], [315, 3.1], [328, 1.46], [329, 1.1], [333, 1.61], [337, 1.53], [350, 1.34], [352, 1.39], [357, 0.8], [362, 1.32], [376, 2.87], [384, 1.1], [385, 2.29], [393, 1.39], [397, 1.85], [402, 0.7], [403, 0.97], [416, 1.61], [426, 1.77], [439, 1.93], [440, 1.75], [446, 1.66], [451, 2.53], [456, 1.86], [460, 1.86], [470, 1.17], [471, 0.85], [482, 1.09], [499, 1.37], [521, 1.78], [524, 1.19], [526, 1.13], [544, 1.16], [551, 1.45], [559, 1.76], [583, 1.31], [598, 1.21], [600, 0.62], [633, 1.61], [643, 1.53], [648, 1.02], [654, 1.86], [655, 1.85], [658, 0.34], [718, 1.15], [747, 0.98], [783, 1.16], [791, 1.0], [805, 1.28], [867, 1.38], [889, 1.09], [973, 1.07]]}, {"at": "q = (1/2, 1/2, 1/2)", "percent_of_zone": 50.0, "modes_as_cm-1_and_gruneisen_parameter": [[54, 2.0], [54, 0.6], [81, 2.7], [93, 3.0], [94, 0.2], [113, 0.8], [117, 0.8], [121, 2.4], [124, 2.3], [134, 1.9], [135, -1.2], [144, 0.6], [149, 0.6], [151, -0.5], [159, 1.1], [160, 1.7], [164, 1.5], [166, 0.8], [170, 1.07], [174, 1.03], [194, 1.44], [196, 1.16], [207, -0.37], [210, -0.51], [219, 0.57], [219, 0.96], [227, 0.83], [230, 1.03], [236, 1.68], [240, 0.47], [246, 1.19], [248, 1.66], [254, 0.62], [268, 0.88], [273, 0.58], [275, 0.86], [289, 1.28], [296, 1.54], [296, 1.32], [310, 1.44], [313, 0.99], [321, 1.44], [323, 0.96], [331, 1.06], [333, 1.14], [338, 1.11], [342, 1.45], [344, 1.0], [364, 1.55], [368, 1.03], [369, 1.09], [376, 1.79], [376, 1.72], [384, 1.43], [389, 1.45], [391, 1.79], [396, 1.53], [402, 2.06], [420, 2.05], [423, 0.82], [433, 1.48], [440, 1.9], [445, 1.93], [447, 1.61], [451, 2.17], [468, 1.92], [493, 1.08], [496, 1.15], [502, 1.34], [514, 1.32], [537, 1.16], [546, 1.54], [559, 1.39], [566, 1.96], [574, 1.26], [590, 1.54], [605, 1.5], [612, 0.9], [629, 0.98], [641, 1.23], [660, 1.39], [681, 1.05], [690, 0.92], [691, 1.1], [694, 1.38], [702, 1.27], [709, 1.43], [729, 1.52], [789, 1.22], [789, 1.11], [838, 1.54], [883, 1.03], [897, 0.98]]}, {"at": "q = (1, 0, 1/2)", "percent_of_zone": 25.0, "modes_as_cm-1_and_gruneisen_parameter": [[33, 0.3], [72, 0.8], [74, -1.8], [79, 1.8], [90, -0.6], [91, 4.0], [95, 4.0], [98, 2.2], [121, -2.3], [130, -1.5], [130, 2.0], [138, -0.1], [139, 2.7], [153, -0.1], [162, 2.4], [163, 1.7], [164, 0.4], [167, -0.1], [178, 1.34], [182, -0.94], [190, 1.8], [199, 1.27], [199, 0.58], [205, 1.41], [207, 1.63], [226, -0.15], [230, 0.89], [241, 1.28], [247, 2.49], [250, 0.23], [254, 0.9], [261, 0.63], [267, 1.52], [277, 1.25], [279, 1.03], [280, 0.41], [281, 2.29], [287, 1.43], [296, 0.52], [301, 1.97], [302, 1.61], [305, 1.12], [317, 1.24], [318, 1.58], [324, 1.54], [330, 1.7], [336, 1.04], [344, 1.33], [344, 0.95], [351, 1.63], [351, 0.7], [355, 0.95], [378, 1.31], [383, 0.81], [388, 1.47], [399, 1.8], [422, 1.72], [422, 1.0], [434, 1.66], [437, 2.38], [446, 1.75], [448, 1.58], [465, 1.84], [468, 1.32], [474, 1.13], [486, 1.36], [492, 2.76], [493, 2.71], [506, 0.8], [523, 1.55], [526, 1.33], [527, 1.22], [530, 1.19], [545, 1.68], [551, 1.21], [590, 1.38], [596, 1.85], [600, 1.35], [622, 1.0], [623, 1.86], [635, 1.46], [646, 0.53], [647, 0.59], [653, 1.65], [699, 1.1], [730, 0.95], [744, 1.25], [747, 1.22], [780, 1.24], [811, 1.27], [864, 1.43], [883, 0.95], [893, 1.01]]}]}, "measured": ["Measured: volume 10.94 Å³/atom (223 K, diffraction)."], "ground_state": {"method": "r²SCAN", "program": "dft", "energy_above_hull_meV_per_atom": 12, "magnetic_order": "none"}, "notes_on_the_results": {"notes": ["As a check, a set that samples the zone more coarsely (one special wavevector, in a supercell of 62 atoms) gives a mean coefficient of 5.2 × 10⁻⁶/K and a mean Grüneisen parameter of 1.21, both at 300 K. In one direction the two sets' coefficients differ by up to 0.6 × 10⁻⁶/K. Both sets were chosen by the learned potentials PET-OMAD and PET-MAD, which give 4.3 and 5.6 × 10⁻⁶/K for the mean coefficient at 300 K, on structures that the potentials relaxed and DFT didn't.", "In the coarser set of wavevectors, the Grüneisen parameters of the groups of modes differ by up to 0.13, and their mean frequencies by up to 2%.", "Modes with a negative Grüneisen parameter cancel 7% of what the rest adds to the mean coefficient. In the coarser set that share is 3%.", "In so low a symmetry the expansion's principal directions needn't be the cell's axes. That of the lowest coefficient lies at 61° to a, 90° to b and 18° to c, and that of the highest at 29° to a, 90° to b and 72° to c. At the rate that holds at 300 K, β changes by −0.10° for each 1000 K.", "In DFT the crystal has no imaginary mode at the wavevectors that were calculated for these numbers, near the volume that zero-point motion gives it. It is stable throughout the zone in the learned potentials PET-OMAD, PET-MAD and PET-OMat, on structures that the potentials relaxed and DFT didn't.", "A separate calculation of its harmonic spectrum, by frozen waves, found no imaginary mode at its own wavevectors."]}, "run_times": {"this_property": ["The learned potential PET-OMAD, relaxation, and quasi-harmonic phonons in supercells (31-atom unit cell): 4.5 min on 16 vCPUs (AMD EPYC).", "The learned potential PET-MAD, relaxation, and quasi-harmonic phonons in supercells (31-atom unit cell): 7.1 min on 16 vCPUs (AMD EPYC).", "The learned potential PET-OMat, relaxation, and quasi-harmonic phonons in supercells (31-atom unit cell): 4.0 min on 16 vCPUs (AMD EPYC).", "r²SCAN single point, 916 runs: from 6 s (31 atoms, 64 k-points) to 3.9 min (62 atoms, 45 k-points) on 16 vCPUs, summing to 18 h.", "Together these used 289 vCPU-hours."]}}